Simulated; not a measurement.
{"formula": "Y6AuZn5", "space_group": "Cmmm", "property": "plasma frequency and Fermi velocity", "method": {"name": "r²SCAN", "program": "The DFT code and BoltzTraP2 26.3.1", "known_error": "In our tests on 28 metals, its plasma frequencies missed the measured ones by 13% in the median and were mostly too high, most of all in the magnets Fe and FeSn, at 1.7 and 2.6 times the measured."}, "notes": ["BoltzTraP2 interpolated the bands from 6182 irreducible k-points. The sums over the Fermi surface are at 300 K, without spin–orbit coupling. The plasma frequency is Drude's, unscreened. All electrons are taken to have one mean free path λ, which isn't calculated. Correlations that make electrons heavier are left out."], "structure": {"cell": {"a": 5.052, "b": 15.144, "c": 7.119}, "sites": [["Y", "4k", 0, 0, 0.2494], ["Y", "8n", 0, 0.3337, 0.2507], ["Au", "2b", 0.5, 0, 0], ["Zn", "2c", 0.5, 0, 0.5], ["Zn", "4i", 0, 0.1723, 0], ["Zn", "4j", 0, 0.1679, 0.5]], "relaxed_in": "r²SCAN", "starting_structure": "a calculated one from the Alexandria database"}, "values": {"plasma_frequency_eV": 3.33, "rms_fermi_velocity_1e5_m_per_s": 3.47, "resistivity_times_mean_free_path_1e-16_ohm_m2": 16.6, "lowest_plasma_frequency_eV": 3.13, "highest_plasma_frequency_eV": 3.6, "resistivity_times_mean_free_path_along_best_axis_1e-16_ohm_m2": 14.4, "resistivity_times_mean_free_path_along_worst_axis_1e-16_ohm_m2": 18.1}, "ground_state": {"method": "r²SCAN", "program": "dft", "energy_above_hull_meV_per_atom": 6, "magnetic_order": "none"}, "notes_on_the_results": {"notes": ["The plasma frequency is 3.60 eV along a, 3.24 along c and 3.13 along b, with a root mean square of 3.33. On their own k-mesh, these sums have 0.80 states per eV and atom at the Fermi level.", "The resistivity times λ is 14.4 × 10⁻¹⁶ Ω m² along a, 17.7 along b and 18.1 along c, with a harmonic mean of 16.6."]}, "run_times": {"this_property": ["r²SCAN single point with band energies, 15 runs (12 atoms, 160 k-points): from 9 s (bands at 60 k-points) to 53 s (bands at 1,546 k-points) on 16 vCPUs (AMD EPYC), summing to 8.3 min.", "BoltzTraP2, band interpolation and Boltzmann transport, 5 runs (12 atoms, 8 bands): from 2 s (60 irreducible k-points) to 28 s (2,290 irreducible k-points) on 4 vCPUs (AMD EPYC), summing to 42 s.", "BoltzTraP2, band interpolation and Boltzmann transport (12 atoms, 8 bands, 6,182 irreducible k-points): 2.2 min on 32 vCPUs (AMD EPYC).", "Together these used 3.4 vCPU-hours."]}}